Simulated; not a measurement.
{"formula": "Li2SnBr4", "space_group": "C2/m", "property": "orbital make-up of the electronic states", "method": {"name": "r²SCAN+rVV10, with Löwdin's projections of the states", "program": "our DFT code", "known_error": "In our tests on 61 crystals, our DFT code and VASP agreed within 0.05 eV on a centre and 1 point on a share nine times in ten, but another choice of orbitals often changes a share by 10 to 60% of itself, and typically moves a centre by 0.1 eV, or by 0.3 for an early metal's d and 0.7 for a metal's p."}, "notes": ["Our DFT code projects the states on free atoms' orbitals, made orthogonal by Löwdin's method, and our own script averages over energy, so counts and shares are approximate.", "A shell's centre is the mean energy of the middle 80% of its filled states, over all its element's atoms, and its marks are the means around their 10% and 90% points. Its count includes its share of the bonds, so a formally empty shell has one too.", "Energies are from the valence-band top, and states are counted down to −17 eV. A shell may have gaps between its marks, so its centre is a mean and needn't be a level. Weight in a distant band can pull a mark far out, and the centre too.", "The shares of the highest filled and the lowest empty state are means over any states that are degenerate with them. Those within 0.3 eV can differ, since a flatter band nearby can outweigh that state.", "The rest of the states lies in shells that aren't named, such as most elements' outer s, or in no orbital, as between the atoms. Most metals' empty p shells aren't projected on, so their neighbours' counts and shares take in part of that weight.", "These states are calculated without spin–orbit coupling, which would split Br 4p and Sn 5p.", "The remaining notes are on the crystal's structure and ground state.", "The gap of a halide in r²SCAN+rVV10 is typically 25 to 35% too narrow, by our tests."], "caution": "The crystal's structure or ground state is in some doubt; see the notes after the results.", "values": {"filled_shells": {"Sn 5s": {"electrons_per_atom": 2.0, "centre_eV": -4.95, "lower_mark_eV": -7.0, "upper_mark_eV": -0.3}, "Sn 5p": {"electrons_per_atom": 1.4, "centre_eV": null, "lower_mark_eV": null, "upper_mark_eV": -2.3}, "Br 4p": {"electrons_per_atom": 5.5, "centre_eV": -2.36, "lower_mark_eV": -3.7, "upper_mark_eV": -1.2}}, "shares_within_0.3_eV_of_the_valence_band_top_percent": {"Br 4p": 70, "Sn 5s": 27, "the rest": 2}, "shares_within_0.3_eV_of_the_conduction_band_bottom_percent": {"Sn 5p": 77, "Br 4p": 9, "the rest": 14}, "shares_of_the_highest_filled_state_percent": {"Br 4p": 71, "Sn 5s": 27, "the rest": 1}, "shares_of_the_lowest_empty_state_percent": {"Sn 5p": 79, "Br 4p": 5, "the rest": 16}}, "structure": {"cell": {"a": 14.26, "b": 4.298, "c": 6.664, "beta": 109.95}, "sites": [["Li", "4i", 0.2923, 0, 0.3449], ["Sn", "2a", 0, 0, 0], ["Br", "4i", 0.1322, 0, 0.4555], ["Br", "4i", 0.362, 0, 0.0356]], "relaxed_in": "r²SCAN+rVV10", "starting_structure": "a calculated one from the Alexandria database"}, "ground_state": {"method": "r²SCAN+rVV10", "program": "our DFT code", "energy_above_hull_meV_per_atom": 47, "magnetic_order": "none"}, "notes_on_the_results": {"notes": ["Part of Sn 5p lies far down, among the s bands, which pull its lower mark down to −14.1 eV, and can pull its centre too, which comes out at −4.30 eV, so neither is given as a value.", "The remaining notes are on the crystal's structure and ground state.", "The crystal's relaxation moved far from the starting structure."]}, "run_times": {"this_property": ["Our DFT code, r²SCAN+rVV10 single point with density of states (7 atoms, 144 k-points, 1,764-point k-mesh for the density of states): 22 s on 16 vCPUs (Intel Xeon)."]}}